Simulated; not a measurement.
{"formula": "CsMnPO4", "space_group": "Pna2_1", "property": "refractive index and optical absorption", "method": {"name": "r²SCAN+U by independent particles, moved to HSE06's gap, without excitons, local fields, phonons or spin–orbit coupling", "program": "dft", "known_error": "We have no test on magnets, and in our tests on 54 other crystals with direct gaps over 1.2 eV, it missed the refractive index measured below the gap by 3% on average."}, "notes": ["In a magnet one shift for all transitions is crude, and those within an ion's own shell, which colour many such crystals, are missing.", "The onsets share the error of HSE06's gap. We have no test on such salts of divalent manganese, and in our tests on ten ionic halides without moments, to which it gave 4 to 6 eV, HSE06 was 1.1 to 2.6 eV narrower than the measured band gap.", "The remaining notes are on the crystal's structure and ground state.", "In our tests on oxides of divalent Mn or Ni, the gap in r²SCAN with a U was mostly too narrow, by up to 1.8 eV.", "r²SCAN+U can choose the wrong magnetic order, or give one to a crystal that really has none."], "values": {"refractive_index_at_long_wavelengths": 1.61, "electronic_permittivity": 2.59, "refractive_index_at_589_nm": 1.62, "birefringence_at_long_wavelengths": 0.0, "birefringence_at_589_nm": 0.001, "abbe_number": 59, "onset_of_direct_absorption_at_1_per_μm_eV": 5.61, "onset_above_band_gap_eV": 0.63, "onset_of_direct_absorption_at_10_per_μm_eV": 7.25, "direct_absorption_at_589_nm_per_μm": 0, "efficiency_of_an_ideal_solar_cell_0.5_μm_thick_by_direct_absorption_percent": 0.0}, "structure": {"cell": {"a": 9.297, "b": 9.593, "c": 5.57}, "sites": [["Cs", "4a", 0.0044, 0.2154, 0], ["Mn", "4a", 0.18, 0.5808, 0.0115], ["P", "4a", 0.2007, 0.4141, 0.511], ["O", "4a", 0.036, 0.4082, 0.5053], ["O", "4a", 0.2404, 0.7752, 0.1082], ["O", "4a", 0.2514, 0.5331, 0.6778], ["O", "4a", 0.241, 0.9413, 0.7553]], "relaxed_in": "r²SCAN+U (U = 1.7 eV on Mn)", "starting_structure": "a guess, made by putting other elements into another crystal's structure, and relaxing or resizing it with learned potentials"}, "ground_state": {"method": "r²SCAN+U", "program": "dft", "energy_above_hull_meV_per_atom": 0, "magnetic_order": "antiferromagnetic"}, "notes_on_the_results": {"notes": ["Every transition is moved up by 0.96 eV, which makes the least direct gap 4.97 eV, as in HSE06. That is also its band gap.", "The transition across r²SCAN+U's least direct gap, at Γ, is weak: its Kane energy 2|p|²/m is 0.02 eV, as a mean over polarisations (0.00 along a, 0.05 along b and 0.00 along c). The first transition at that point whose mean Kane energy is 1 eV or more lies 2.96 eV higher.", "Direct absorption that is under 1 per μm, but can still matter in a thick piece, begins at the least direct gap of 4.97 eV.", "Some polarisation reaches 1 per μm at 5.44 eV, and at 5.73 eV all of them do, a spread of 0.29 eV. By axis, it is first reached at 5.73 eV along a, 5.63 eV along b and 5.44 eV along c.", "Up to 12 eV, the mean ε₂, smoothed by 0.1 eV, has a peak of 2.3 at 10.3 eV."]}, "run_times": {"this_property": ["HSE06 single point with band energies (28 atoms, 12 k-points, bands at 4 k-points, spin-polarised): 42 s on 16 vCPUs (AMD EPYC).", "r²SCAN+U single point with independent-particle optics (28 atoms, 90 k-points, 45-point k-mesh for the optics, 225 bands, k·p interpolation between the k-points, spin-polarised): 4.7 min on 16 vCPUs (Intel Xeon).", "r²SCAN+U single point with independent-particle optics (28 atoms, 90 k-points, 1 k-point for the optics, 74 empty bands, spin-polarised): 2.7 min on 16 vCPUs (Intel Xeon).", "Together these used 2.2 vCPU-hours."]}}